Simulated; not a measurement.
{"formula": "Ca2PbF8", "space_group": "C2/m", "property": "Bader charges", "method": {"name": "r²SCAN, with Bader's analysis of the density", "program": "our DFT code", "known_error": "In our tests on over 100 crystals, our DFT code's and VASP's mean charges of an element differed by 0.01 e in the median, and by about 0.3 e at most, in perchlorates, where our DFT code's match a calculation with all the electrons."}, "notes": ["Sites are numbered by element in the order of the structure's list, and are given only where an element's atoms differ by 0.05 e or more.", "A Bader charge is not an oxidation state: in a salt it's usually smaller, and in an alloy it also counts how the atoms share the space.", "Our own script averages the atoms' charges, and gives any maximum of the density on a bond between two like atoms of a non-metal or metalloid to those atoms.", "The values leave out spin–orbit coupling.", "The remaining notes are on the crystal's structure and ground state.", "The gap of a halide in r²SCAN is typically 25 to 35% too narrow, by our tests."], "structure": {"cell": {"a": 9.858, "b": 7.436, "c": 4.537, "beta": 108.37}, "sites": [["Ca", "4i", 0.3464, 0, 0.6422], ["Pb", "2a", 0, 0, 0], ["F", "4i", 0.1272, 0, 0.7239], ["F", "4i", 0.4133, 0, 0.1946], ["F", "8j", 0.144, 0.1916, 0.2586]], "relaxed_in": "r²SCAN", "starting_structure": "a calculated one from the Alexandria database"}, "values": {"mean_charges_e": {"Ca": 1.71, "Pb": 2.54, "F": -0.75}, "charges_of_unlike_sites_e": {"F1": -0.69, "F2": -0.84, "F3": -0.72}, "mean_basin_volumes_Å3": {"Ca": 11.6, "Pb": 12.7, "F": 15.2}}, "ground_state": {"method": "r²SCAN", "program": "our DFT code", "energy_above_hull_meV_per_atom": 30, "magnetic_order": "none"}, "run_times": {"this_property": ["Our DFT code, r²SCAN single point with Bader charges (11 atoms, 256 k-points): 33 s on 4 vCPUs (Intel Xeon)."]}}